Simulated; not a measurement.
{"formula": "La2NiSb", "space_group": "Pnma", "property": "surface energy and work function", "of": {"face": "(1 0 0)", "terminations": ["Sb, with La at 0.39 Å beneath it as cut", "Ni, with La at 0.21 Å beneath it as cut"]}, "method": {"name": "r²SCAN+rVV10 on a slab", "program": "dft", "known_error": "In our r²SCAN tests on four faces of Fe and Ni, work functions were 0.25 to 1.0 eV too low, and Fe's mean surface energy matched measurement; other magnets' are untested."}, "notes": ["The slab was started in the crystal's magnetic order, and no other was tried at the face.", "The surface stress is rough: in our test on one face of a metal, it went from 0.8 to 1.9 N/m with the mesh and the thickness.", "The cut breaks 11.2 La–Sb (3.32 to 3.46 Å), 9.3 La–La (3.55 to 4.01 Å), 5.6 La–Ni (2.86 to 3.02 Å) and 1.9 Ni–Sb (2.71 Å) bonds per nm², for the two new faces together.", "The slab's two sides differ, so its energy and stress are their means, and any pair of numbers is in the order of the terminations.", "The slab is bare and stoichiometric. A learned potential (PET-OMat) chose its cut and starting positions, from which r²SCAN+rVV10 relaxed it, with its middle held. A reconstruction may have been missed, and no other thickness was tried.", "The values leave out spin–orbit coupling."], "caution": "The crystal's structure or ground state is in some doubt; see the notes after the results.", "values": {"mean_surface_energy_J_per_m2": 1.04, "work_function_eV": [3.27, 2.43], "mean_tensile_surface_stress_averaged_over_directions_N_per_m": 0.9, "outer_atoms_move_out_from_slab_middle_A": [{"Sb": -0.12}, {"Ni": -0.43}]}, "structure": {"cell": {"a": 8.237, "b": 4.566, "c": 11.732}, "sites": [["La", "4c", 0.0377, 0.25, 0.1996], ["La", "4c", 0.2813, 0.25, 0.9504], ["Ni", "4c", 0.4366, 0.25, 0.5197], ["Sb", "4c", 0.1719, 0.25, 0.6572]], "relaxed_in": "r²SCAN+rVV10", "starting_structure": "a calculated one from the Open Quantum Materials Database", "slab": {"atoms": 32, "thickness_A": 16.5, "surface_cell": {"a": 4.57, "b": 11.73, "gamma": 90.0}}}, "ground_state": {"method": "r²SCAN+rVV10", "program": "dft", "energy_above_hull_meV_per_atom": 0, "magnetic_order": "antiferromagnetic"}, "notes_on_the_results": {"notes": ["Another cut of this face gives 1.16 J/m².", "The remaining notes are on the crystal's structure and ground state.", "Only some starts reach its moments, and DFT often gives such a metal moments that the real one lacks, so this one's may not be real."]}, "run_times": {"this_property": ["The learned potential PET-OMat, first guess at the structure, which DFT may not use (16 atoms): 8 s on 4 vCPUs (AMD EPYC).", "The learned potential PET-OMat, screening and relaxations of candidate slabs, 3 runs (at most 96 atoms): from 36 s (1 face) to 4.5 min (15 faces) on 16 vCPUs, summing to 6.2 min.", "r²SCAN+rVV10 relaxation in a fixed cell, 4 runs (spin-polarised, cell with vacuum): from 2.2 min (16 atoms, 40 k-points, 5 steps) to 8.3 min (32 atoms, 24 k-points, 6 steps) on 16 vCPUs (AMD EPYC), summing to 21 min.", "r²SCAN+rVV10 single point, 7 runs (spin-polarised): from 2.2 min (16 atoms, 84 k-points, cell with vacuum) to 10 min (32 atoms, 48 k-points, cell with vacuum) on 16 vCPUs (AMD EPYC), summing to 33 min.", "Together these used 16 vCPU-hours.", "These runs were for 4 cuts of its faces together."]}}